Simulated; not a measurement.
{"subject": "A step of wet etching: the Si–Si bond of Si(OSiH₃)₂(SiH₃)–SiH₃, attacked in water by OH⁻, with 3 further water molecules", "context": "The cluster is a free molecule that stands for one site of silicon under its native oxide, with no lattice to hold it. The etchant is met in TMAH, KOH and ammonia baths. Clusters and etchants are crossed systematically, so this needn't be a workable etch, and one step's rate isn't a film's etch rate.", "cluster_smiles": "[SiH3]O[Si:1]([SiH3])(O[SiH3])[SiH3:2]", "etchant_smiles": "[OH-:3]", "numbered_atoms": "1 is the centre, 2 leaves it, and 3 or an atom like it attacks. Protons on N, O, S and halogens are free to move, so the names are of the starting forms.", "total_charge": -1, "method": {"search": "A learned potential (OrbMol-v2), with a correction for the solvent that we fitted to DFT, searched at random for the complexes, intermediates and saddles, with protons passing directly or by way of the other molecules. It kept only paths on which the named etchant breaks the named bond, though a water may bind the centre too, and which leave the cluster's other bonds whole. So an attack by another of the molecules, on another bond or on a capping group may be faster. Most of that search ran on a quicker network that we taught to copy the potential, which then refined the lowest. All structures are closed shells, so no path by way of radicals, or of the solid's own electrons and holes, was searched.", "structures_and_vibrations": "B3LYP-D4 in PySCF, in a C-PCM continuum of water with SMD's radii (but at least 2 Å for metals), then converged the lowest candidates, followed each saddle downhill to both its ends by relaxations in short steps, and gave the vibrations, by differences of its forces. Its basis is def2-SVP on H to F, and def2-TZVP on heavier atoms without the main groups' f functions, with diffuse functions on N, chalcogens and halogens. Every structure, vibration and energy here is from DFT or beyond. ", "energies": "Final energies are single points by PySCF, in the def2-TZVPD basis with density fitting, in SMD's continuum of water at 25 °C, with SMD18's radii for Br and I and at least 2 Å for each metal. Elements past Kr have def2's scalar-relativistic core potentials, and there is no other relativity, no spin–orbit coupling and no counterpoise correction. The second continuum is C-PCM, with 1.2 times the van der Waals radii (1.32 Å for H, and at least 2.4 Å for metals) and no surface tensions. The values in a vacuum are on the same structures. There most ions with two or more negative charges don't bind their last electrons, which only the basis holds in. CCSD(T) is a composite estimate of its basis limit in a vacuum, with ωB97M-V's solvation energy added: Hartree–Fock in quadruple zeta, MP2's correlation extrapolated from triple and quadruple zeta (both by PySCF), and Psi4's DLPNO-CCSD(T) less its local MP2 in triple zeta, with its normal cut-offs, but for a tight one on pairs and looser ones on triples. The bases are jun-cc-pV(n+d)Z for H, B to F and Al to Cl, cc-pwCVnZ for the d block, and aug-cc-pwCVnZ less its highest diffuse shell for the heavier p block, with core potentials from Cu on. The d block's outer cores and the heavier p block's d shells are correlated, and other cores are frozen. On 14 small reactions of ours, the local approximation was 0.014 eV (0.6% of their mean size) from canonical CCSD(T) on average, and at most 0.04 eV (3%), and bound every complex a little too weakly.", "charges_and_bond_orders": "Charges, Wiberg's bond orders (both in intrinsic atomic orbitals) and frontier levels are ωB97M-V's in SMD. Atoms are numbered by their lines in that point's own structure, and angles are in degrees.", "free_energies": "A free energy adds to each method's energy the zero-point and thermal terms of a rigid rotor and harmonic oscillator, with Grimme's free-rotor entropy for soft modes, at 1 mol/L. Each state is the lowest arrangement that was found for it, with no symmetry number or entropy of conformers, so values are for one bond. Changes of conformer and of hydrogen bonds, the moves of protons away from an intermediate's centre or within the reactants' and products' complexes, and a metal's uptake of water are all taken to be fast.", "barriers_and_rates": "The barrier is the largest rise in free energy along the path, from the separate reactants, their complex, or any intermediate that is reached before that rise's top. B3LYP-D4, with estimated thermal terms, judges which minima off the path are so reached. But where such a minimum seemed deep enough to raise the barrier, and its way in lay within about 30 kJ/mol of that top, ωB97M-V at 25 °C settles it for all methods. Every method's barrier is along the path that is lowest by ωB97M-V, which needn't be its own lowest. Rates are Eyring's, with no tunnelling or recrossing. The continuum is that of pure water at 25 °C at every temperature, which is a rough stand-in for a hot or concentrated bath, and its own entropy is counted in the energy. Bringing molecules together costs a gas's entropy here, so a barrier from the separate reactants probably grows too fast with temperature, by roughly 15 kJ/mol in 100 K, and these rates give no reliable activation energy."}, "known_errors": "These calculations missed their check against measurements, in every method. On 31 measured rates of molecules in water, ωB97M-V's barriers are 13 kJ/mol (17%) off on average, which is over a hundredfold in rate. It orders 49 of 53 clearly different pairs of molecules' rates rightly, but its differences are about as far off as the measured ones are large. Against 19 etch rates of Si, Ge and their compounds, each taken as one site's barrier, it's 27 kJ/mol (30%) off, and orders only 16 of 21 clear pairs rightly, so it doesn't predict selectivities. Its 22 activation energies are 30 kJ/mol (51%) too low on average. No molecule tested an oxidation, fluoride's attack on Si, or any bond of Si or Ge but Si–O, and nothing tested HfO₂, ZrO₂, a low-k film or any III–V compound but AlN. For Si–Si and Si–H bonds, ωB97M-V's barriers are 4 kJ/mol (5%) off on average against five etch rates of silicon, in baths with no oxidant. Water's own path also runs in such a bath, so a barrier above water's doesn't mean that this etchant slows the step. In our own tests, three new searches in place of the one, with an earlier and less thorough way of following them up, moved 102 barriers by 4 kJ/mol (6%) on average, 13 of them by over 10, and by at most 26. Converging and vibrating the structures again in a triple-zeta basis on every atom moved 21 smaller cases' barriers by 1.2 kJ/mol (1.4%) on average, and by at most 4. The forces leave out the grid's response. Adding it, on a finer grid, moved 34 structures' free energies by 0.3 kJ/mol on average (0.4% of a typical barrier), and by at most 3.", "separate_reactants": {"about": "The zero of every level is the cluster alone at 1 mol/L, and the etchant together with its waters at 1 mol/L, each in the continuum.", "cluster": {"centre": "Si3", "centre's_charge": 1.06, "centre's_neighbours": [{"atoms": "Si3–Si5", "group": "SiH₃, which leaves", "length_ang": 2.352, "bond_order": 0.93, "charge": 0.34}, {"atoms": "Si3–O2", "group": "O(Si)", "length_ang": 1.648, "bond_order": 0.73, "charge": -1.01, "hydrogen_bonds_accepted": 0, "angle_from_the_leaving_atom": 110}, {"atoms": "Si3–Si4", "group": "SiH₃", "length_ang": 2.352, "bond_order": 0.93, "charge": 0.34, "angle_from_the_leaving_atom": 115}, {"atoms": "Si3–O6", "group": "O(Si)", "length_ang": 1.649, "bond_order": 0.73, "charge": -1.01, "hydrogen_bonds_accepted": 0, "angle_from_the_leaving_atom": 107}], "highest_filled_eV": -9.104, "lowest_empty_eV": 0.824}, "etchant_with_its_waters": {"molecules": "OH⁻ + 3 H₂O", "highest_filled_eV": -9.85}}, "mechanism": "associative: the centre takes a new group, and the bond breaks afterwards", "lowest_path_found": [{"point": "the reactants' complex", "molecules": "Si₅H₁₂O₂ + OH⁻ + 3 H₂O", "free_energy_at_25_C_kJ_per_mol": {"ωB97M-V": 36.1, "PBE0-D3(BJ)": 37.5, "r²SCAN-D4": 34.0, "LC-ωPBE-D3(BJ)": 38.2, "ωB97M-V in C-PCM": 43.0}, "energy_without_thermal_terms_by_ωB97M-V_kJ_per_mol": -30.0, "centre": "Si3", "centre's_charge": 1.04, "centre's_neighbours": [{"atoms": "Si3–Si7", "group": "SiH₃, which leaves", "length_ang": 2.353, "bond_order": 0.93, "charge": 0.34}, {"atoms": "Si3–O2", "group": "O(Si)", "length_ang": 1.653, "bond_order": 0.72, "charge": -0.99, "hydrogen_bonds_accepted": 1, "angle_from_the_leaving_atom": 110}, {"atoms": "Si3–Si4", "group": "SiH₃", "length_ang": 2.353, "bond_order": 0.93, "charge": 0.34, "angle_from_the_leaving_atom": 115}, {"atoms": "Si3–O5", "group": "O(Si)", "length_ang": 1.654, "bond_order": 0.72, "charge": -0.99, "hydrogen_bonds_accepted": 1, "angle_from_the_leaving_atom": 107}]}, {"point": "saddle 1", "what": "Between the two ends of its descents, Si3–O9 forms and H26 moves from O9 to O10.", "unstable_mode_per_cm": "717i", "that_mode_mostly_changes": ["O10–H26", "O9–H26"], "free_energy_at_25_C_kJ_per_mol": {"ωB97M-V": 34.5, "PBE0-D3(BJ)": 40.1, "r²SCAN-D4": 30.1, "LC-ωPBE-D3(BJ)": 40.9, "ωB97M-V in C-PCM": 33.9}, "energy_without_thermal_terms_by_ωB97M-V_kJ_per_mol": -31.2, "note": "By ωB97M-V, with the thermal terms, it lies under a neighbouring minimum, and so is no barrier from that side.", "centre": "Si3", "centre's_charge": 1.06, "centre's_neighbours": [{"atoms": "Si3–Si7", "group": "SiH₃, which leaves", "length_ang": 2.344, "bond_order": 0.93, "charge": 0.34}, {"atoms": "Si3–O2", "group": "O(Si)", "length_ang": 1.656, "bond_order": 0.71, "charge": -1.0, "hydrogen_bonds_accepted": 0, "angle_from_the_leaving_atom": 112}, {"atoms": "Si3–Si4", "group": "SiH₃", "length_ang": 2.345, "bond_order": 0.93, "charge": 0.35, "angle_from_the_leaving_atom": 118}, {"atoms": "Si3–O5", "group": "O(Si)", "length_ang": 1.673, "bond_order": 0.68, "charge": -1.02, "hydrogen_bonds_accepted": 0, "angle_from_the_leaving_atom": 106}, {"atoms": "Si3–O9", "group": "OH₂", "length_ang": 2.741, "bond_order": 0.09, "charge": -0.83, "hydrogen_bonds_accepted": 1, "angle_from_the_leaving_atom": 73}], "other_changing_bonds": [{"atoms": "O9–H26", "length_ang": 1.176, "bond_order": 0.47}, {"atoms": "O10–H26", "length_ang": 1.257, "bond_order": 0.4}]}, {"point": "intermediate 1", "what": "an adduct", "molecules": "Si₅H₁₃O₃⁻ + 3 H₂O", "free_energy_at_25_C_kJ_per_mol": {"ωB97M-V": -1.8, "PBE0-D3(BJ)": 8.1, "r²SCAN-D4": 2.8, "LC-ωPBE-D3(BJ)": 7.6, "ωB97M-V in C-PCM": -2.7}, "energy_without_thermal_terms_by_ωB97M-V_kJ_per_mol": -86.6, "centre": "Si3", "centre's_charge": 1.1, "centre's_neighbours": [{"atoms": "Si3–Si7", "group": "SiH₃, which leaves", "length_ang": 2.361, "bond_order": 0.9, "charge": 0.29}, {"atoms": "Si3–O2", "group": "O(Si)", "length_ang": 1.852, "bond_order": 0.46, "charge": -1.04, "hydrogen_bonds_accepted": 1, "angle_from_the_leaving_atom": 95}, {"atoms": "Si3–Si4", "group": "SiH₃", "length_ang": 2.356, "bond_order": 0.9, "charge": 0.29, "angle_from_the_leaving_atom": 121}, {"atoms": "Si3–O5", "group": "O(Si)", "length_ang": 1.798, "bond_order": 0.5, "charge": -1.04, "hydrogen_bonds_accepted": 0, "angle_from_the_leaving_atom": 87}, {"atoms": "Si3–O9", "group": "OH", "length_ang": 1.711, "bond_order": 0.66, "charge": -0.86, "hydrogen_bonds_accepted": 1, "angle_from_the_leaving_atom": 118}]}, {"point": "saddle 2", "what": "Between the two ends of its descents, Si3–Si7 breaks.", "unstable_mode_per_cm": "73i", "that_mode_mostly_changes": ["Si3–Si7"], "free_energy_at_25_C_kJ_per_mol": {"ωB97M-V": 4.7, "PBE0-D3(BJ)": 14.3, "r²SCAN-D4": 11.5, "LC-ωPBE-D3(BJ)": 23.3, "ωB97M-V in C-PCM": 0.6}, "energy_without_thermal_terms_by_ωB97M-V_kJ_per_mol": -73.3, "centre": "Si3", "centre's_charge": 1.38, "centre's_neighbours": [{"atoms": "Si3–Si7", "group": "SiH₃, which leaves", "length_ang": 3.008, "bond_order": 0.35, "charge": -0.16}, {"atoms": "Si3–O2", "group": "O(Si)", "length_ang": 1.713, "bond_order": 0.58, "charge": -1.01, "hydrogen_bonds_accepted": 1, "angle_from_the_leaving_atom": 174}, {"atoms": "Si3–Si4", "group": "SiH₃", "length_ang": 2.32, "bond_order": 0.92, "charge": 0.32, "angle_from_the_leaving_atom": 78}, {"atoms": "Si3–O5", "group": "O(Si)", "length_ang": 1.654, "bond_order": 0.69, "charge": -1.0, "hydrogen_bonds_accepted": 0, "angle_from_the_leaving_atom": 89}, {"atoms": "Si3–O9", "group": "OH", "length_ang": 1.678, "bond_order": 0.7, "charge": -0.86, "hydrogen_bonds_accepted": 1, "angle_from_the_leaving_atom": 82}]}, {"point": "intermediate 2", "what": "an intermediate with the bond broken and a new group on the centre", "molecules": "Si₄H₁₀O₃ + SiH₃⁻ + 3 H₂O", "free_energy_at_25_C_kJ_per_mol": {"ωB97M-V": -18.6, "PBE0-D3(BJ)": -6.0, "r²SCAN-D4": -13.1, "LC-ωPBE-D3(BJ)": 5.3, "ωB97M-V in C-PCM": -24.6}, "energy_without_thermal_terms_by_ωB97M-V_kJ_per_mol": -89.0, "centre": "Si3", "centre's_charge": 1.52, "centre's_neighbours": [{"atoms": "Si3–Si7", "group": "SiH₃, which leaves", "length_ang": 4.448, "bond_order": 0, "charge": -0.31}, {"atoms": "Si3–O2", "group": "O(Si)", "length_ang": 1.634, "bond_order": 0.72, "charge": -1.01, "hydrogen_bonds_accepted": 0, "angle_from_the_leaving_atom": 66}, {"atoms": "Si3–Si4", "group": "SiH₃", "length_ang": 2.333, "bond_order": 0.92, "charge": 0.33, "angle_from_the_leaving_atom": 167}, {"atoms": "Si3–O5", "group": "O(Si)", "length_ang": 1.633, "bond_order": 0.73, "charge": -1.01, "hydrogen_bonds_accepted": 0, "angle_from_the_leaving_atom": 63}, {"atoms": "Si3–O8", "group": "OH", "length_ang": 1.639, "bond_order": 0.77, "charge": -0.91, "hydrogen_bonds_accepted": 1, "angle_from_the_leaving_atom": 84}]}, {"point": "saddle 3", "what": "Between the two ends of its descents, H24 moves from O8 to Si7.", "unstable_mode_per_cm": "678i", "that_mode_mostly_changes": ["Si7–H24", "O8–H24"], "free_energy_at_25_C_kJ_per_mol": {"ωB97M-V": -17.3, "PBE0-D3(BJ)": -10.1, "r²SCAN-D4": -20.0, "LC-ωPBE-D3(BJ)": 2.3, "ωB97M-V in C-PCM": -22.0}, "energy_without_thermal_terms_by_ωB97M-V_kJ_per_mol": -75.0, "centre": "Si3", "centre's_charge": 1.5, "centre's_neighbours": [{"atoms": "Si3–Si7", "group": "SiH₃, which leaves", "length_ang": 4.08, "bond_order": 0, "charge": -0.1}, {"atoms": "Si3–O2", "group": "O(Si)", "length_ang": 1.664, "bond_order": 0.67, "charge": -1.0, "hydrogen_bonds_accepted": 1, "angle_from_the_leaving_atom": 74}, {"atoms": "Si3–Si4", "group": "SiH₃", "length_ang": 2.334, "bond_order": 0.91, "charge": 0.32, "angle_from_the_leaving_atom": 147}, {"atoms": "Si3–O5", "group": "O(Si)", "length_ang": 1.648, "bond_order": 0.7, "charge": -1.01, "hydrogen_bonds_accepted": 0, "angle_from_the_leaving_atom": 101}, {"atoms": "Si3–O8", "group": "OH", "length_ang": 1.618, "bond_order": 0.84, "charge": -0.94, "hydrogen_bonds_accepted": 1, "angle_from_the_leaving_atom": 42}], "other_changing_bonds": [{"atoms": "Si7–H24", "length_ang": 1.937, "bond_order": 0.43}, {"atoms": "O8–H24", "length_ang": 1.147, "bond_order": 0.48}]}, {"point": "the products' complex", "molecules": "Si₄H₉O₃⁻ + SiH₄ + 3 H₂O", "free_energy_at_25_C_kJ_per_mol": {"ωB97M-V": -136.1, "PBE0-D3(BJ)": -111.7, "r²SCAN-D4": -128.1, "LC-ωPBE-D3(BJ)": -122.3, "ωB97M-V in C-PCM": -133.3}, "energy_without_thermal_terms_by_ωB97M-V_kJ_per_mol": -194.9, "centre": "Si3", "centre's_charge": 1.51, "centre's_neighbours": [{"atoms": "Si3–Si7", "group": "SiH₄, which leaves", "length_ang": 4.088, "bond_order": 0, "charge": 0.57}, {"atoms": "Si3–O2", "group": "O(Si)", "length_ang": 1.656, "bond_order": 0.68, "charge": -1.02, "hydrogen_bonds_accepted": 0}, {"atoms": "Si3–Si4", "group": "SiH₃", "length_ang": 2.348, "bond_order": 0.87, "charge": 0.26}, {"atoms": "Si3–O5", "group": "O(Si)", "length_ang": 1.657, "bond_order": 0.67, "charge": -1.01, "hydrogen_bonds_accepted": 0}, {"atoms": "Si3–O8", "group": "O", "length_ang": 1.59, "bond_order": 0.95, "charge": -1.03, "hydrogen_bonds_accepted": 3}]}], "barrier": {"at_25_C_kJ_per_mol": {"ωB97M-V": 36.1, "PBE0-D3(BJ)": 40.1, "r²SCAN-D4": 34.0, "LC-ωPBE-D3(BJ)": 40.9, "ωB97M-V in C-PCM": 43.0}, "range_over_the_methods_kJ_per_mol": 9.0, "that_range_as_percent_of_ωB97M-V's_barrier": 25, "by_ωB97M-V_it_runs": "from the separate reactants to the reactants' complex", "its_parts_by_ωB97M-V_kJ_per_mol": {"energy_in_a_vacuum": -36.2, "the_continuum": 6.2, "zero_point_energy": 10.4, "thermal_enthalpy": 0.2, "minus_T_times_entropy": 55.5}, "the_same_rise_by_the_structures'_B3LYP-D4_kJ_per_mol": 35.8}, "rates": [{"celsius": 25, "barrier_by_ωB97M-V_kJ_per_mol": 36.1, "log10_of_the_rate_per_second_with_1_mol_per_L_of_etchant": {"ωB97M-V": 6.5, "PBE0-D3(BJ)": 5.8, "r²SCAN-D4": 6.8, "LC-ωPBE-D3(BJ)": 5.6, "ωB97M-V in C-PCM": 5.3}}, {"celsius": 80, "barrier_by_ωB97M-V_kJ_per_mol": 46.3, "log10_of_the_rate_per_second_with_1_mol_per_L_of_etchant": {"ωB97M-V": 6.0, "PBE0-D3(BJ)": 5.3, "r²SCAN-D4": 6.3, "LC-ωPBE-D3(BJ)": 5.2, "ωB97M-V in C-PCM": 5.0}}], "net_reaction": {"about": "That bond's reaction with the neutral reagent, between separate molecules in the continuum with no explicit water, each at 1 mol/L but for water, which is pure. Against eight measured equilibria, ωB97M-V's net reactions are 28 kJ/mol (109%) too favourable for the four in which HF replaces a borate's OH, and 6 (47%) off on average for the rest.", "smiles": "O + [SiH3]O[Si]([SiH3])([SiH3])O[SiH3] >> O[Si]([SiH3])(O[SiH3])O[SiH3] + [SiH4]", "free_energy_at_25_C_kJ_per_mol": {"ωB97M-V": -128.6, "PBE0-D3(BJ)": -106.6, "r²SCAN-D4": -123.3, "LC-ωPBE-D3(BJ)": -113.2, "CCSD(T)": -123.1, "ωB97M-V in C-PCM": -132.5}, "energy_without_thermal_terms_by_ωB97M-V_kJ_per_mol": -114.3}, "other_saddles_or_held_points": {"about": "These are the structures' own B3LYP-D4 energies, with no thermal terms, above the reactants' complex. None is on the paths above.", "list": [{"between": ["the reactants' complex", "intermediate 2"], "is_a_saddle": true, "energy_kJ_per_mol": 35.5, "changing_bonds_ang": ["Si–Si 2.41", "Si–O 2.18", "O–H 1.35", "O–H 1.11"]}]}, "starts_in_the_search": 9183, "doubts": ["Some of these results are doubtful; see the notes after them."], "series": ["Si–SiH₃, with SiH₃ or OSiH₃ on the centre, in which what changes is the number of OSiH₃ groups on the centre", "Si(OSiH₃)₂(SiH₃)–SiH₃ with each etchant"], "structures_ang": {"the separate cluster": ["Si -1.706 1.631 1.574", "O -1.235 0.445 0.529", "Si -0.069 -0.113 -0.492", "Si -0.745 -2.263 -1.166", "Si 0.263 1.429 -2.237", "O 1.358 -0.213 0.325", "Si 2.158 -0.848 1.620", "H -3.151 1.456 1.841", "H -0.941 1.516 2.838", "H -1.461 2.963 0.967", "H 0.276 -2.874 -2.057", "H -2.034 -2.189 -1.905", "H -0.927 -3.140 0.023", "H 0.695 2.743 -1.688", "H -0.995 1.623 -3.004", "H 1.313 0.931 -3.165", "H 1.735 -0.152 2.859", "H 1.857 -2.296 1.738", "H 3.609 -0.651 1.402"], "the reactants' complex": ["Si 0.240 2.936 0.026", "O 0.570 1.429 0.631", "Si -0.014 0.252 1.634", "Si 1.810 -0.503 2.915", "O -0.593 -0.967 0.678", "Si -0.284 -2.518 0.186", "Si -1.836 1.064 2.881", "O 0.094 0.067 -3.171", "O -1.981 0.422 -1.615", "O 2.079 -0.104 -1.479", "O -0.091 -2.269 -4.311", "H 1.214 3.896 0.594", "H -1.135 3.328 0.416", "H 0.372 2.898 -1.446", "H 1.442 -1.713 3.696", "H 2.968 -0.823 2.040", "H 2.206 0.574 3.862", "H -0.354 -2.573 -1.288", "H -1.307 -3.414 0.772", "H 1.063 -2.920 0.658", "H -1.471 2.323 3.582", "H -3.003 1.323 1.997", "H -2.218 0.045 3.894", "H 0.226 0.786 -3.806", "H -1.699 -0.016 -0.796", "H -1.184 0.314 -2.234", "H 1.320 -0.022 -2.150", "H 1.773 0.415 -0.719", "H -0.017 -1.349 -3.879", "H -0.189 -2.880 -3.567"], "saddle 1": ["Si -0.949 0.786 -2.620", "O -0.759 -0.649 -1.845", "Si -0.293 -1.374 -0.431", "Si -1.408 -0.498 1.438", "O -0.900 -2.924 -0.599", "Si -1.373 -3.949 -1.793", "Si 2.035 -1.619 -0.313", "O -0.716 3.366 0.543", "O 0.758 1.119 0.014", "O 2.009 1.575 2.048", "O 0.381 3.292 3.159", "H -1.800 1.712 -1.838", "H -1.621 0.489 -3.909", "H 0.359 1.424 -2.904", "H -2.226 0.686 1.069", "H -0.469 -0.109 2.520", "H -2.339 -1.516 2.006", "H -1.615 -5.278 -1.185", "H -0.318 -4.069 -2.832", "H -2.622 -3.469 -2.435", "H 2.539 -1.325 1.054", "H 2.742 -0.736 -1.280", "H 2.436 -3.022 -0.630", "H -0.233 2.545 0.262", "H 1.362 1.335 -0.711", "H 1.380 1.304 0.995", "H 0.912 4.059 3.417", "H 2.102 0.746 2.540", "H 1.046 2.619 2.789", "H -0.417 3.481 1.470"], "intermediate 1": ["Si 3.200 0.143 -0.856", "O 1.734 0.587 -0.294", "Si 0.395 -0.372 0.554", "Si -0.177 -1.527 -1.418", "O -0.956 -1.254 1.346", "Si -2.056 -1.016 2.517", "Si 1.829 -1.351 2.153", "O -1.969 1.682 -2.747", "O -0.349 1.120 0.942", "O -2.749 1.810 -0.139", "O 0.668 2.435 -2.132", "H 4.300 0.742 -0.053", "H 3.366 -1.338 -0.821", "H 3.370 0.589 -2.264", "H 0.669 -1.228 -2.613", "H -0.102 -3.006 -1.219", "H -1.588 -1.246 -1.822", "H -3.252 -0.276 2.023", "H -2.528 -2.334 3.023", "H -1.514 -0.253 3.676", "H 1.324 -1.075 3.531", "H 1.843 -2.838 2.015", "H 3.260 -0.920 2.137", "H -2.029 0.761 -3.040", "H 0.204 1.875 0.694", "H -1.910 1.524 0.302", "H -2.333 1.678 -1.825", "H -3.423 1.187 0.175", "H -0.238 2.127 -2.356", "H 1.010 1.778 -1.488"], "saddle 2": ["Si -1.445 2.183 0.752", "O -1.130 0.754 -0.003", "Si -0.010 -0.499 0.327", "Si -1.432 -2.332 0.382", "O 0.551 0.107 1.760", "Si 1.582 -0.229 2.996", "Si 1.925 -2.783 0.618", "O -1.102 2.767 -3.354", "O 0.952 -0.164 -1.006", "O -2.476 0.478 -2.402", "O 1.307 2.396 -1.960", "H -1.968 1.964 2.123", "H -2.480 2.881 -0.049", "H -0.236 3.040 0.830", "H -1.195 -3.107 1.629", "H -1.163 -3.220 -0.780", "H -2.893 -2.001 0.340", "H 1.565 0.960 3.884", "H 2.964 -0.446 2.506", "H 1.133 -1.410 3.769", "H 2.396 -3.356 1.940", "H 3.277 -2.499 -0.024", "H 1.592 -4.074 -0.105", "H -1.617 1.975 -3.085", "H 1.198 1.487 -1.592", "H 1.741 -0.720 -1.083", "H -0.253 2.673 -2.867", "H -2.120 -0.314 -2.832", "H -2.017 0.516 -1.531", "H 1.354 2.972 -1.182"], "intermediate 2": ["Si -0.584 -1.229 -2.138", "O -0.444 -1.546 -0.530", "Si 0.145 -1.211 0.957", "Si 1.124 -3.140 1.834", "O -1.108 -0.740 1.893", "Si -1.839 0.376 2.855", "Si -2.559 1.916 -0.683", "O 1.287 -0.038 0.884", "O 2.034 2.116 -2.252", "O 0.637 2.377 0.165", "O 3.035 -0.258 -1.260", "H -0.359 0.207 -2.418", "H -1.939 -1.626 -2.582", "H 0.422 -2.035 -2.873", "H 2.267 -3.574 0.989", "H 1.623 -2.896 3.214", "H 0.130 -4.245 1.883", "H -1.026 1.612 2.932", "H -3.186 0.681 2.324", "H -1.973 -0.204 4.215", "H -3.000 0.455 -0.741", "H -3.859 2.470 -0.095", "H -2.880 2.244 -2.145", "H 2.440 1.257 -1.979", "H 1.019 0.914 0.649", "H 1.379 1.874 -2.925", "H -0.346 2.308 -0.049", "H 1.083 2.392 -0.715", "H 3.963 -0.217 -0.984", "H 2.514 -0.240 -0.425"], "saddle 3": ["Si 1.126 2.750 -0.518", "O 0.908 1.178 -0.026", "Si 0.684 -0.275 -0.806", "Si 2.590 -1.594 -0.527", "O 0.525 0.121 -2.398", "Si -0.585 0.242 -3.611", "Si -2.966 0.811 0.658", "O -0.641 -1.004 -0.233", "O 0.726 -1.611 3.495", "O 0.116 1.022 2.703", "O -0.496 -3.122 1.460", "H 2.368 2.862 -1.319", "H 1.234 3.573 0.706", "H -0.030 3.194 -1.330", "H 2.880 -1.789 0.917", "H 3.770 -0.946 -1.161", "H 2.396 -2.929 -1.153", "H 0.088 0.858 -4.777", "H -1.088 -1.105 -3.977", "H -1.723 1.090 -3.182", "H -4.408 0.389 0.858", "H -2.700 1.419 2.030", "H -3.176 2.092 -0.127", "H -1.546 -0.367 0.068", "H 0.503 -0.695 3.220", "H 0.326 -2.180 2.800", "H -0.848 1.105 2.599", "H 0.453 1.082 1.785", "H 0.078 -3.784 1.046", "H -0.561 -2.388 0.798"], "the products' complex": ["Si -1.733 2.454 -0.982", "O -1.271 0.879 -1.039", "Si -0.789 -0.417 -0.128", "Si -2.717 -1.655 0.385", "O -0.224 0.252 1.278", "Si 0.012 0.122 2.893", "Si 2.196 2.329 0.384", "O 0.317 -1.277 -0.879", "O 2.633 -1.769 0.359", "O 1.410 -0.354 -3.124", "O -0.205 -3.792 -1.566", "H -2.996 2.609 -1.744", "H -0.688 3.305 -1.600", "H -1.951 2.891 0.420", "H -3.357 -2.195 -0.847", "H -2.415 -2.812 1.273", "H -3.735 -0.818 1.082", "H 1.261 -0.626 3.178", "H -1.131 -0.592 3.518", "H 0.116 1.483 3.469", "H 2.676 1.338 1.377", "H 3.293 3.289 0.096", "H 1.813 1.645 -0.871", "H -0.858 -3.742 -2.279", "H 1.760 -1.561 -0.080", "H 2.774 -1.039 0.979", "H 0.992 -0.678 -2.275", "H 1.037 3.073 0.931", "H -0.026 -2.839 -1.320", "H 1.805 0.497 -2.886"]}, "notes_on_the_results": {"doubts": ["The highest point of the climb is the reactants' complex, and no saddle, so the barrier is only a rough one."]}, "run_times": ["search by a learned potential (OrbMol-v2) plus a model of solvation (30 atoms): 732 s on 32 vCPUs (AMD EPYC).", "convergence of saddles, with the descents to their ends, by B3LYP-D4 in C-PCM water, in PySCF, 5 runs (30 atoms): 786 to 1,206 s each on 16 vCPUs (AMD EPYC, Intel Xeon).", "relaxation of the lowest candidates by B3LYP-D4 in C-PCM water, in PySCF, 4 runs (30 atoms): 530 to 659 s each on 16 vCPUs (AMD EPYC).", "vibrations by B3LYP-D4 in C-PCM water, in PySCF, 7 runs (30 atoms): 618 to 924 s each on 32 vCPUs (AMD EPYC).", "def2-TZVPD single points in PySCF, in four functionals in SMD water, and in ωB97M-V also in C-PCM and a vacuum, 11 runs (30 atoms): 482 to 876 s each on 8 vCPUs (AMD EPYC, Intel Xeon).", "search by a learned potential (OrbMol-v2) plus a model of solvation, 3 runs (11 to 19 atoms): 186 to 298 s each on 16 vCPUs (AMD EPYC).", "relaxation of the lowest candidates by B3LYP-D4 in C-PCM water, in PySCF, 2 runs (17 to 19 atoms): 199 to 238 s each on 8 vCPUs (AMD EPYC, Intel Xeon).", "vibrations by B3LYP-D4 in C-PCM water, in PySCF, 2 runs (17 to 19 atoms): 204 to 291 s each on 16 vCPUs (AMD EPYC).", "relaxation of the lowest candidates by B3LYP-D4 in C-PCM water, in PySCF, 3 runs (3 to 11 atoms): 15 to 108 s each on 4 vCPUs (AMD EPYC).", "vibrations by B3LYP-D4 in C-PCM water, in PySCF, 3 runs (3 to 11 atoms): 7 to 101 s each on 4 vCPUs (AMD EPYC).", "search by a learned potential (OrbMol-v2) plus a model of solvation, 2 runs (3 to 5 atoms): 10 to 16 s each on 4 vCPUs (AMD EPYC).", "def2-TZVPD single points in PySCF, in four functionals in SMD water, and in ωB97M-V also in C-PCM and a vacuum, 5 runs (3 to 19 atoms): 18 to 329 s each on 4 vCPUs (AMD EPYC, Intel Xeon)."]}